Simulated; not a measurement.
{"formula": "BaAgSb", "space_group": "R3m", "property": "Bader charges", "method": {"name": "r²SCAN+rVV10, with Bader's analysis of the density", "program": "our DFT code", "known_error": "In our tests on over 100 crystals, our DFT code's and VASP's mean charges of an element differed by 0.01 e in the median, and by about 0.3 e at most, in perchlorates, where our DFT code's match a calculation with all the electrons."}, "notes": ["A Bader charge is not an oxidation state: in a salt it's usually smaller, and in an alloy it also counts how the atoms share the space.", "Our own script averages the atoms' charges, and gives any maximum of the density on a bond between two like atoms of a non-metal or metalloid to those atoms.", "The values leave out spin–orbit coupling.", "The remaining notes are on the crystal's structure and ground state.", "With spin–orbit coupling a gap in r²SCAN+rVV10 is usually too narrow, so it needn't be nearer the real one than the gap without."], "caution": "The crystal's structure or ground state is in some doubt; see the notes after the results.", "structure": {"cell": {"a": 4.825, "c": 28.821}, "sites": [["Ba", "3a", 0, 0, 0], ["Ba", "3a", 0, 0, 0.1615], ["Ag", "3a", 0, 0, 0.2689], ["Ag", "3a", 0, 0, 0.7489], ["Sb", "3a", 0, 0, 0.4143], ["Sb", "3a", 0, 0, 0.5854]], "relaxed_in": "r²SCAN+rVV10", "starting_structure": "a calculated one from the Alexandria database"}, "values": {"mean_charges_e": {"Ba": 1.32, "Ag": -0.36, "Sb": -0.96}, "mean_basin_volumes_Å3": {"Ba": 29.1, "Ag": 26.3, "Sb": 41.4}}, "ground_state": {"method": "r²SCAN+rVV10", "program": "our DFT code", "energy_above_hull_meV_per_atom": 105, "magnetic_order": "none"}, "notes_on_the_results": {"notes": ["The remaining notes are on the crystal's structure and ground state.", "The crystal's relaxation began in space group Cm with 6 atoms in the primitive cell, and ended within 0.03 Å of the higher symmetry of space group R3m.", "The crystal lies 105 meV per atom above another structure of this formula, one from the Materials Project in space group P6_3/mmc.", "In r²SCAN+rVV10, a gap as narrow as this crystal's is often half the real one, or less.", "Spin–orbit coupling takes the ground state's density of states at the Fermi level from 0.00 to 0.02 per eV per atom."]}, "run_times": {"this_property": ["Our DFT code, r²SCAN+rVV10 single point with Bader charges (6 atoms, 200 k-points): 17 s on 4 vCPUs (AMD EPYC)."]}}